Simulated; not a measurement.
{"formula": "Sr3In4Al2", "space_group": "Cm", "property": "Bader charges", "method": {"name": "r²SCAN, with Bader's analysis of the density", "program": "our DFT code", "known_error": "In our tests on over 100 crystals, our DFT code's and VASP's mean charges of an element differed by 0.01 e in the median, and by about 0.3 e at most, in perchlorates, where our DFT code's match a calculation with all the electrons."}, "notes": ["Sites are numbered by element in the order of the structure's list, and are given only where an element's atoms differ by 0.05 e or more.", "A Bader charge is not an oxidation state: in a salt it's usually smaller, and in an alloy it also counts how the atoms share the space.", "Our own script averages the atoms' charges, and gives any maximum of the density on a bond between two like atoms of a non-metal or metalloid to those atoms.", "Electrons between the atoms, as in an electride, count as an atom's unless the density has a maximum there."], "values": {"mean_charges_e": {"Sr": 1.31, "In": -0.89, "Al": -0.18}, "charges_of_unlike_sites_e": {"In1": -0.75, "In2": -0.97, "In3": -0.88, "In4": -0.98, "In5": -0.97, "In6": -0.88, "In7": -0.74, "In8": -0.99, "Al1": -0.03, "Al2": -0.32, "Al3": -0.31, "Al4": -0.04}, "mean_basin_volumes_Å3": {"Sr": 21.3, "In": 34.5, "Al": 26.0}}, "structure": {"cell": {"a": 11.598, "b": 4.999, "c": 18.296, "beta": 106.72}, "sites": [["Sr", "2a", 0, 0, 0], ["Sr", "2a", 0.1061, 0, 0.8014], ["Sr", "2a", 0.3307, 0, 0.6643], ["Sr", "2a", 0.4372, 0, 0.4665], ["Sr", "2a", 0.6635, 0, 0.3298], ["Sr", "2a", 0.7722, 0, 0.1346], ["In", "2a", 0.1345, 0, 0.4749], ["In", "2a", 0.2957, 0, 0.9911], ["In", "2a", 0.4346, 0, 0.8674], ["In", "2a", 0.4753, 0, 0.1461], ["In", "2a", 0.626, 0, 0.6557], ["In", "2a", 0.7654, 0, 0.5326], ["In", "2a", 0.804, 0, 0.8103], ["In", "2a", 0.9599, 0, 0.3185], ["Al", "2a", 0.0156, 0, 0.5977], ["Al", "2a", 0.0961, 0, 0.2013], ["Al", "2a", 0.3396, 0, 0.2637], ["Al", "2a", 0.6848, 0, 0.9327]], "relaxed_in": "r²SCAN", "starting_structure": "a calculated one from the Materials Project"}, "ground_state": {"method": "r²SCAN", "program": "our DFT code", "energy_above_hull_meV_per_atom": 20, "magnetic_order": "none"}, "run_times": {"this_property": ["Our DFT code, r²SCAN single point with Bader charges (18 atoms, 200 k-points): 34 s on 16 vCPUs (AMD EPYC)."]}}